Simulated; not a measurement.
{"formula": "ZrZnIn", "space_group": "Cmmm", "property": "plasma frequency and Fermi velocity", "method": {"name": "r²SCAN", "program": "The DFT code and BoltzTraP2 26.3.1", "known_error": "In our tests on 28 metals, its plasma frequencies missed the measured ones by 13% in the median and were mostly too high, most of all in the magnets Fe and FeSn, at 1.7 and 2.6 times the measured."}, "notes": ["BoltzTraP2 interpolated the bands from 688 irreducible k-points. The sums over the Fermi surface are at 300 K, without spin–orbit coupling. The plasma frequency is Drude's, unscreened. All electrons are taken to have one mean free path λ, which isn't calculated. Correlations that make electrons heavier are left out."], "values": {"plasma_frequency_eV": 3.61, "rms_fermi_velocity_1e5_m_per_s": 4.94, "resistivity_times_mean_free_path_1e-16_ohm_m2": 19.4, "lowest_plasma_frequency_eV": 2.94, "highest_plasma_frequency_eV": 4.39, "resistivity_times_mean_free_path_along_best_axis_1e-16_ohm_m2": 13.5, "resistivity_times_mean_free_path_along_worst_axis_1e-16_ohm_m2": 29.5}, "structure": {"cell": {"a": 4.213, "b": 12.96, "c": 4.303}, "sites": [["Zr", "4i", 0, 0.3465, 0], ["Zn", "2a", 0, 0, 0], ["Zn", "2c", 0.5, 0, 0.5], ["In", "4j", 0, 0.1635, 0.5]], "relaxed_in": "r²SCAN", "starting_structure": "a calculated one from the Open Quantum Materials Database"}, "ground_state": {"method": "r²SCAN", "program": "dft", "energy_above_hull_meV_per_atom": 28, "magnetic_order": "none"}, "notes_on_the_results": {"notes": ["The plasma frequency is 4.39 eV along a, 3.36 along b and 2.94 along c, with a root mean square of 3.61. On their own k-mesh, these sums have 0.40 states per eV and atom at the Fermi level.", "The resistivity times λ is 13.5 × 10⁻¹⁶ Ω m² along a, 21.5 along b and 29.5 along c, with a harmonic mean of 19.4."]}, "run_times": {"this_property": ["r²SCAN single point with band energies (6 atoms, 400 k-points, bands at 122 k-points): 16 s on 4 vCPUs (AMD EPYC).", "r²SCAN single point with band energies, 4 runs (6 atoms, 400 k-points): from 6 s (bands at 302 k-points) to 10 s (bands at 688 k-points) on 16 vCPUs (AMD EPYC), summing to 31 s.", "BoltzTraP2, band interpolation and Boltzmann transport, 3 runs (6 atoms, 5 bands): from 4 s (122 irreducible k-points) to 7 s (688 irreducible k-points) on 4 vCPUs (AMD EPYC), summing to 16 s.", "Together these used 10 vCPU-minutes."]}}